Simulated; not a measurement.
{"formula": "NbVC2", "space_group": "R-3m", "property": "magnetocrystalline anisotropy and orbital moments", "method": {"name": "r²SCAN with spin–orbit coupling, in the projected form, by second variation, summed by tetrahedra", "program": "dft", "known_error": "On 20 ferromagnetic metals in our tests, given their measured structures and orders, it had the measured easy direction for 16 and the anisotropy constant within a factor of two for 10, but another order can reverse its sign. r²SCAN has no unique form for spins that can tilt. On 60 random magnets with small cells, in the DFT code but with smearing, older PAW data and coarser k-meshes, the spin–orbit part in its multicollinear form, which we trust less, differed from the projected form's by a median of 21%, and had the other sign for 6. In the projected form, second variation came within 10% of self-consistent runs for 56 of the 58 of those that had both."}, "notes": ["The anisotropy is for 0 K, and includes the dipolar energy. We haven't tested the orbital moments against measurements."], "caution": "The crystal's structure or ground state is in some doubt; see the notes after the results.", "structure": {"cell": {"a": 3.071, "c": 14.882}, "sites": [["Nb", "3a", 0, 0, 0], ["V", "3b", 0, 0, 0.5], ["C", "6c", 0, 0, 0.2451]], "relaxed_in": "r²SCAN", "starting_structure": "a calculated one from the Alexandria database"}, "values": {"anisotropy_constant_MJ_per_m3": 0.0085, "anisotropy_energy_meV_per_magnetic_atom": 0.0021, "easy_axis": "[−0.36 −0.72 1]", "hard_axis": "[0.50 1 0.02]", "direction_is_clear_of_the_k_point_error": true, "orbital_moments_μB": {"spins along [−0.36 −0.72 1]": {"V": -0.005}, "spins along a": {"V": -0.004}}}, "ground_state": {"method": "r²SCAN", "program": "dft", "energy_above_hull_meV_per_atom": 85, "magnetic_order": "antiferromagnetic", "kind_of_order_is_decided_in_this_method": false}, "notes_on_the_results": {"notes": ["In the calculated order, spins are opposed in 2/3 of the V–V pairs at 3.07 Å. The real crystal's pattern can be another.", "Spin–orbit coupling is added to the collinear state by second variation. In r²SCAN the spin moments within atomic spheres are Nb ±0.04, V ±0.43 μB.", "The easiest direction is [−0.36 −0.72 1]. Spins along a cost 0.0021 meV per magnetic atom more, and along [0.50 1 0.02], the hardest, 0.0057. The barrier between the first two is K = 0.0085 MJ/m³, to within about 0.0011 from the k-points and how they are summed. The order has less symmetry than the crystal, and this is for the domain whose spins are reversed by the shortest step along [110] and kept by that along a.", "In meV per magnetic atom, the energy along a less that along [−0.36 −0.72 1] is made of +0.0024 from spin–orbit coupling in second variation with smearing, +0.0000 from removing the smearing and −0.0003 from the dipolar fields between the atoms (without a sample's shape). Half the change in each element's spin–orbit energy is Nb −0.0002, V +0.0026, C +0.0000. That splits what two elements cause together equally between them, and would add up to the first part if second order were exact.", "Orbital moments are means over a site's atoms, projected on orthogonalised (Löwdin) atomic orbitals, in second variation, and positive where parallel to the atom's spin.", "The dipolar part is summed over the spin density of the run without spin–orbit coupling. It leaves out each atom's field on itself, taking an atom to be all the points that lie nearest to it.", "In its projected form, r²SCAN sees the spin density only along the direction that is being tested, so a tilt of the spins away from that direction has no exchange field.", "The moments in this calculation differ from the ground state's by up to 0.12 μB, so it may be in another electronic state, with another anisotropy.", "The finest k-mesh has 3,456 points. The directions' energies are summed on it by tetrahedra, which have no smearing but converge more slowly with the k-mesh. The density, the spin and orbital moments and the elements' shares have a Gaussian smearing of 0.1 eV. The PAW data and the cutoff, of 429 eV, are the defaults of the DFT code.", "The remaining notes are on the crystal's structure and ground state.", "The magnetic order is undecided, since the lowest states are too close to rank with confidence. DFT often gives a metal weak moments that the real one lacks, so this one's may not be real."]}, "run_times": {"this_property": ["r²SCAN single point (8 atoms, 432 k-points, spin-polarised): 21 s on 4 vCPUs (Intel Xeon).", "NumPy and SciPy, dipolar sum over the spin density: 3 s on 4 vCPUs (Intel Xeon).", "r²SCAN single point with force-theorem magnetic anisotropy, continued from the converged state (8 atoms, 432 k-points, 3,456-point k-mesh for the non-self-consistent bands, spin-polarised): 5.5 min on 4 vCPUs (Intel Xeon).", "Together these used 24 vCPU-minutes."]}}